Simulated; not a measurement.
{"material": "amorphous Al₀.₈Si₀.₂O₁.₆ on monolayer WSe₂", "family": "amorphous insulators on monolayer channels", "design": {"channel": "WSe2", "host": "Al", "guest": "Si", "share": 0.2, "nitrogen": 0}, "what": "one periodic stack of amorphous Al₀.₈Si₀.₂O₁.₆ and monolayer WSe₂, with two interfaces", "formula": "Al44W12H8O92Se24Si11", "method": "A stack is periodic, with one perfect trigonal prismatic sheet of 12 formula units between the two faces of a film of the insulator. The film was melted and quenched alone by the learned potential PET-MAD, with every mass set to 25 u, and four hydrogens on each face, which extra anions balance (two H₂O in an oxide). Restraints kept it within 21 Å, the anions apart, and each hydrogen on an anion near its face. That potential, with D3's dispersion, laid the sheet on the film and set the stack's height. Then r²SCAN+rVV10 relaxed its atoms for up to about eight steps at Γ, and r²SCAN at one other k-point lined up the sheet and the film's middle by the potentials at their atoms. The insulator's edges are medians over 6 cells of the glass alone, which PET-MAD quenched and r²SCAN relaxed. They are from PBE0 with 1/ε∞ of exact exchange, in one snapshot of PET-MAD's zero-point and 300 K vibrations. The sheet is cut from the 2H crystal, as r²SCAN+rVV10 relaxes that. Its edges are the free sheet's in HSE06, each moved as spin–orbit coupling moves r²SCAN's. The code is our DFT code, but for the crystal, the spin–orbit shifts and the glass's ε∞, which are VASP's.", "check_against_measurements": {"summary": "This method failed its check, against 20 barriers for holes by photoemission on MoS₂ and WS₂ of one or more layers. A change of insulator was 1.31 eV off (root mean square), where 0.5 was allowed and predicting no change gives 1.28. The values were 1.0 eV off, and the worst, one each of TiO₂ and ZnO, 2.5 eV. Three changes of channel on silica were 0.95 eV off, against 0.57. Six conduction edges by internal photoemission were from 0.4 eV too low to 1.4 eV too high. These figures are from before hydrogen was tethered to the anions in the melt. The channel's gap, which the barrier for electrons subtracts, is unchecked, as are the density, the permittivity and the bonds.", "properties": {}}, "caveats": ["The barriers rest on the dipoles of the film's faces, which the potential and the assumed amount of hydrogen set, and the standard errors leave that out. The potential feels no long-range field, and nothing keeps a film unpolarised. So a stack's barriers are for the film's middle, between faces whose own can differ by 2 eV. An insulator that is grown on a sheet may meet it quite differently, and its screening of the sheet's gap isn't included.", "A stack has a gap if r²SCAN gives it over 0.3 eV at its one k-point. The others are averaged in, and the mean is unsound if they are the majority.", "By our own rule, a cell is partly crystallised if its cations' strongest Bragg peak is over half a perfect crystal's. Glassy ones have 0.15 to 0.4 of it, and some lie between.", "The hybrid's gaps of these glasses can miss those of real films by about 2 eV either way. Silica's is 9.9 eV against a measured 8.9 (Afanas'ev and Stesmans, 2000).", "The quick quench leaves defects in some films, such as molecules of water, or silicon with under four anions."], "this_stack": {"electron_barrier_ev": 1.311, "hole_barrier_ev": 4.458, "r2scan_gap_at_one_k_point_ev": 2.281}, "mean_of_all_stacks": {"electron_barrier_ev": 1.644, "hole_barrier_ev": 4.126, "percent_with_a_gap": 100.0}, "partly_crystallised": false, "strongest_bragg_peak_of_the_cations": 0.179, "closest_pair_across_without_hydrogen": {"atoms": "Se–O", "angstrom": 2.94}, "hydrogens_on_no_anion": 0, "oxygens_with_two_or_more_hydrogens": 0, "silicons_with_under_four_anions": 0, "quench_ps": 13.8, "structure_from_learned_potential": {"lattice_angstrom": [[11.424, 0.0, 0.0], [-5.712, 9.894, 0.0], [0.0, 0.0, 26.858]], "sites_fractional": [["W", 0.1701, 0.6738, 0.054], ["Se", 0.8372, 0.3411, 0.9916], ["Se", 0.8354, 0.3402, 0.1158], ["W", 0.3364, 0.007, 0.0535], ["Se", 0.0026, 0.675, 0.9929], ["Se", 0.0019, 0.6727, 0.115], ["W", 0.1692, 0.1745, 0.0535], ["Se", 0.8366, 0.8408, 0.9917], ["Se", 0.8359, 0.8409, 0.1159], ["W", 0.3372, 0.5077, 0.0543], ["Se", 0.0023, 0.1736, 0.9915], ["Se", 0.0026, 0.1736, 0.1157], ["W", 0.5026, 0.8403, 0.0537], ["Se", 0.1705, 0.5061, 0.993], ["Se", 0.1694, 0.5069, 0.1161], ["W", 0.5034, 0.3412, 0.0534], ["Se", 0.1692, 0.0069, 0.9922], ["Se", 0.1711, 0.0096, 0.1148], ["W", 0.6693, 0.6742, 0.0537], ["Se", 0.3361, 0.3413, 0.9919], ["Se", 0.3367, 0.3403, 0.1157], ["W", 0.8359, 0.0071, 0.0537], ["Se", 0.5026, 0.6738, 0.9918], ["Se", 0.5033, 0.6745, 0.116], ["W", 0.6703, 0.1741, 0.0534], ["Se", 0.3355, 0.8396, 0.9916], ["Se", 0.336, 0.841, 0.1157], ["W", 0.8348, 0.5061, 0.0537], ["Se", 0.5031, 0.1736, 0.9915], ["Se", 0.5032, 0.1742, 0.1152], ["W", 0.0025, 0.8417, 0.054], ["Se", 0.6699, 0.5081, 0.9915], ["Se", 0.6689, 0.5071, 0.1156], ["W", 0.0021, 0.3398, 0.054], ["Se", 0.6694, 0.0064, 0.9916], ["Se", 0.6692, 0.0074, 0.1155], ["O", 0.3661, 0.2964, 0.3022], ["Si", 0.0854, 0.9294, 0.8564], ["O", 0.288, 0.4636, 0.3561], ["Al", 0.2623, 0.6087, 0.3541], ["O", 0.6728, 0.9454, 0.5239], ["O", 0.2592, 0.9211, 0.7313], ["O", 0.3657, 0.8105, 0.6602], ["O", 0.7984, 0.9659, 0.7242], ["O", 0.1905, 0.1475, 0.609], ["O", 0.4494, 0.1039, 0.7984], ["Al", 0.0846, 0.4978, 0.5733], ["Al", 0.2286, 0.1904, 0.6688], ["O", 0.1335, 0.8113, 0.3046], ["Si", 0.5583, 0.3649, 0.5537], ["Al", 0.6018, 0.6068, 0.6244], ["O", 0.4699, 0.8523, 0.575], ["O", 0.6826, 0.1486, 0.5935], ["Si", 0.1635, 0.3439, 0.7177], ["Al", 0.37, 0.8628, 0.7183], ["O", 0.3406, 0.7715, 0.3316], ["O", 0.0817, 0.028, 0.4188], ["Al", 0.907, 0.0774, 0.6727], ["O", 0.1118, 0.4471, 0.7078], ["O", 0.4815, 0.6674, 0.5135], ["Si", 0.4964, 0.0422, 0.4518], ["O", 0.5877, 0.4091, 0.3779], ["Al", 0.1156, 0.7774, 0.5406], ["O", 0.8431, 0.7409, 0.772], ["Al", 0.504, 0.3237, 0.4294], ["O", 0.3009, 0.3728, 0.6877], ["Al", 0.4552, 0.3747, 0.7089], ["O", 0.306, 0.2022, 0.8049], ["O", 0.4921, 0.8618, 0.8337], ["Al", 0.4539, 0.7365, 0.792], ["O", 0.8502, 0.0663, 0.3992], ["O", 0.5376, 0.962, 0.7418], ["Al", 0.4907, 0.2788, 0.8153], ["Al", 0.2791, 0.3853, 0.4159], ["O", 0.2278, 0.9167, 0.5741], ["O", 0.1357, 0.5191, 0.8127], ["Al", 0.5868, 0.0202, 0.5552], ["O", 0.4804, 0.0443, 0.5123], ["Si", 0.2431, 0.7616, 0.44], ["O", 0.7134, 0.4256, 0.568], ["O", 0.7231, 0.1475, 0.7908], ["O", 0.1917, 0.3984, 0.2559], ["O", 0.101, 0.6177, 0.8996], ["Al", 0.5502, 0.5679, 0.8032], ["Al", 0.5401, 0.0189, 0.8107], ["Al", 0.3127, 0.1191, 0.3027], ["O", 0.6766, 0.6115, 0.8461], ["O", 0.9225, 0.9516, 0.6268], ["O", 0.1056, 0.8641, 0.2106], ["Al", 0.3332, 0.0596, 0.5417], ["Si", 0.0593, 0.8701, 0.2668], ["O", 0.0376, 0.107, 0.5211], ["O", 0.8918, 0.3491, 0.8544], ["O", 0.6416, 0.553, 0.2876], ["O", 0.8481, 0.8945, 0.4715], ["O", 0.6144, 0.8091, 0.4301], ["O", 0.5877, 0.7135, 0.7654], ["Al", 0.7136, 0.0634, 0.7335], ["O", 0.8573, 0.178, 0.4783], ["Al", 0.834, 0.237, 0.6226], ["O", 0.1203, 0.9406, 0.7951], ["Si", 0.8965, 0.803, 0.6498], ["Al", 0.8154, 0.7638, 0.5198], ["O", 0.1373, 0.0371, 0.2792], ["O", 0.9472, 0.1736, 0.6133], ["O", 0.1242, 0.751, 0.4058], ["O", 0.8101, 0.1669, 0.685], ["Al", 0.8074, 0.1925, 0.4163], ["O", 0.3828, 0.9019, 0.4283], ["O", 0.0922, 0.3866, 0.5329], ["O", 0.2359, 0.0423, 0.4855], ["O", 0.9032, 0.7933, 0.2765], ["O", 0.0512, 0.6563, 0.7447], ["O", 0.6365, 0.125, 0.8713], ["O", 0.9238, 0.8266, 0.8626], ["Al", 0.5319, 0.4215, 0.3213], ["O", 0.5371, 0.3811, 0.4914], ["Al", 0.871, 0.5284, 0.594], ["O", 0.7949, 0.7349, 0.3722], ["O", 0.2405, 0.6067, 0.5985], ["Si", 0.3797, 0.7302, 0.6157], ["Al", 0.7462, 0.9836, 0.4626], ["O", 0.4347, 0.3085, 0.8771], ["Al", 0.4533, 0.684, 0.4504], ["O", 0.1931, 0.3464, 0.7763], ["Si", 0.7426, 0.2594, 0.8349], ["O", 0.3484, 0.1867, 0.7093], ["Al", 0.0733, 0.8157, 0.7437], ["Al", 0.7383, 0.7577, 0.4259], ["Al", 0.2513, 0.2301, 0.8621], ["O", 0.0753, 0.1813, 0.6998], ["O", 0.1078, 0.2829, 0.4339], ["O", 0.211, 0.3587, 0.8712], ["O", 0.4474, 0.2156, 0.5682], ["O", 0.8893, 0.6832, 0.6161], ["Al", 0.5828, 0.7869, 0.5583], ["O", 0.4663, 0.1552, 0.4305], ["Al", 0.0236, 0.1305, 0.3923], ["O", 0.0894, 0.5442, 0.3437], ["O", 0.7399, 0.7363, 0.6723], ["Al", 0.999, 0.5238, 0.8505], ["O", 0.7132, 0.7458, 0.5709], ["O", 0.912, 0.357, 0.2737], ["Al", 0.033, 0.0976, 0.5866], ["O", 0.1778, 0.8787, 0.8845], ["O", 0.9286, 0.414, 0.6139], ["Al", 0.7485, 0.7918, 0.7353], ["O", 0.2962, 0.6524, 0.4223], ["O", 0.6403, 0.0639, 0.435], ["O", 0.3915, 0.5672, 0.8196], ["Al", 0.294, 0.0684, 0.7667], ["O", 0.5124, 0.419, 0.7714], ["O", 0.6638, 0.3378, 0.824], ["O", 0.9088, 0.6014, 0.8352], ["O", 0.834, 0.3216, 0.3801], ["O", 0.5259, 0.4888, 0.5667], ["Al", 0.1467, 0.5831, 0.7475], ["Al", 0.0545, 0.68, 0.3492], ["Al", 0.5281, 0.5386, 0.5018], ["Al", 0.0268, 0.251, 0.4951], ["O", 0.0159, 0.6047, 0.5558], ["Al", 0.0497, 0.9815, 0.4833], ["O", 0.3298, 0.2647, 0.4143], ["Al", 0.2644, 0.0858, 0.4193], ["Al", 0.7941, 0.6605, 0.3165], ["O", 0.0989, 0.1857, 0.3343], ["O", 0.5651, 0.4729, 0.6644], ["O", 0.1254, 0.074, 0.8802], ["O", 0.6987, 0.6416, 0.4774], ["Si", 0.2284, 0.4471, 0.8232], ["O", 0.4238, 0.5138, 0.4452], ["Al", 0.9113, 0.4256, 0.3308], ["O", 0.5005, 0.6877, 0.619], ["O", 0.2876, 0.0293, 0.3602], ["O", 0.8874, 0.5727, 0.3303], ["O", 0.2119, 0.7481, 0.4968], ["O", 0.0044, 0.8585, 0.6939], ["Si", 0.835, 0.6882, 0.8299], ["O", 0.389, 0.0368, 0.2769], ["Al", 0.2261, 0.3354, 0.3074], ["Al", 0.3176, 0.907, 0.3206], ["O", 0.9909, 0.8228, 0.5177], ["O", 0.3215, 0.7077, 0.7515], ["H", 0.1018, 0.3872, 0.2539], ["H", 0.0485, 0.783, 0.1919], ["H", 0.8405, 0.269, 0.2645], ["H", 0.0947, 0.0825, 0.3019], ["H", 0.4905, 0.3664, 0.9035], ["H", 0.1684, 0.6001, 0.9132], ["H", 0.151, 0.783, 0.8884], ["H", 0.5936, 0.1373, 0.9003]]}, "structure_after_r2scan": {"lattice_angstrom": [[11.424, 0.0, 0.0], [-5.712, 9.894, 0.0], [0.0, 0.0, 26.858]], "sites_fractional": [["W", 0.1358, 0.6503, 0.0542], ["Se", 0.8022, 0.3171, 0.9917], ["Se", 0.8017, 0.3163, 0.1164], ["W", 0.3018, 0.9833, 0.0539], ["Se", 0.9683, 0.6507, 0.9924], ["Se", 0.9681, 0.6497, 0.1159], ["W", 0.1349, 0.1509, 0.0534], ["Se", 0.802, 0.817, 0.9916], ["Se", 0.8017, 0.817, 0.1165], ["W", 0.3028, 0.4835, 0.0544], ["Se", 0.9677, 0.15, 0.9913], ["Se", 0.9689, 0.1501, 0.1162], ["W", 0.4683, 0.8164, 0.0543], ["Se", 0.136, 0.4828, 0.9927], ["Se", 0.1354, 0.4831, 0.1165], ["W", 0.4686, 0.3163, 0.0538], ["Se", 0.1346, 0.9829, 0.9919], ["Se", 0.1361, 0.9869, 0.1153], ["W", 0.6353, 0.6506, 0.0541], ["Se", 0.302, 0.317, 0.9917], ["Se", 0.302, 0.3161, 0.1161], ["W", 0.8023, 0.9834, 0.054], ["Se", 0.4685, 0.6502, 0.9918], ["Se", 0.4689, 0.6502, 0.1166], ["W", 0.6355, 0.1501, 0.054], ["Se", 0.3023, 0.8167, 0.992], ["Se", 0.3021, 0.8173, 0.1165], ["W", 0.8012, 0.4828, 0.0542], ["Se", 0.4686, 0.1493, 0.9915], ["Se", 0.4684, 0.1499, 0.1161], ["W", 0.9681, 0.8177, 0.0542], ["Se", 0.6356, 0.484, 0.9918], ["Se", 0.6344, 0.483, 0.1161], ["W", 0.9682, 0.3162, 0.0541], ["Se", 0.635, 0.9826, 0.992], ["Se", 0.6355, 0.9836, 0.1162], ["O", 0.372, 0.2999, 0.3018], ["Si", 0.0955, 0.9374, 0.8563], ["O", 0.2966, 0.4685, 0.3564], ["Al", 0.269, 0.612, 0.3538], ["O", 0.6791, 0.9491, 0.5236], ["O", 0.268, 0.9294, 0.7312], ["O", 0.3737, 0.8158, 0.6607], ["O", 0.8065, 0.9735, 0.7244], ["O", 0.1975, 0.1531, 0.6092], ["O", 0.4578, 0.1115, 0.7986], ["Al", 0.091, 0.5038, 0.5738], ["Al", 0.2364, 0.1964, 0.669], ["O", 0.1401, 0.8141, 0.3057], ["Si", 0.566, 0.37, 0.5535], ["Al", 0.6099, 0.6128, 0.6247], ["O", 0.478, 0.8571, 0.5754], ["O", 0.6906, 0.1528, 0.5932], ["Si", 0.1732, 0.353, 0.7168], ["Al", 0.3784, 0.8706, 0.7187], ["O", 0.3467, 0.7751, 0.332], ["O", 0.0889, 0.0324, 0.4192], ["Al", 0.9146, 0.085, 0.6731], ["O", 0.1212, 0.456, 0.707], ["O", 0.4894, 0.6719, 0.5133], ["Si", 0.5036, 0.0466, 0.4517], ["O", 0.5932, 0.4118, 0.3773], ["Al", 0.1244, 0.7831, 0.5409], ["O", 0.8551, 0.7508, 0.772], ["Al", 0.511, 0.3277, 0.4293], ["O", 0.3097, 0.38, 0.6865], ["Al", 0.4633, 0.3812, 0.7093], ["O", 0.3142, 0.2095, 0.8057], ["O", 0.5002, 0.8691, 0.8331], ["Al", 0.4622, 0.7427, 0.7922], ["O", 0.8572, 0.0688, 0.3992], ["O", 0.5464, 0.9716, 0.7413], ["Al", 0.4985, 0.2857, 0.8164], ["Al", 0.2864, 0.389, 0.4159], ["O", 0.2375, 0.9213, 0.5744], ["O", 0.1427, 0.5248, 0.812], ["Al", 0.5943, 0.0244, 0.5551], ["O", 0.4877, 0.048, 0.5123], ["Si", 0.2502, 0.765, 0.4404], ["O", 0.7215, 0.4307, 0.5677], ["O", 0.7314, 0.1562, 0.7912], ["O", 0.2035, 0.4109, 0.2572], ["O", 0.1132, 0.6292, 0.899], ["Al", 0.5586, 0.5744, 0.8039], ["Al", 0.5484, 0.0271, 0.8113], ["Al", 0.3174, 0.1223, 0.302], ["O", 0.6873, 0.6195, 0.8457], ["O", 0.9288, 0.9579, 0.6266], ["O", 0.1131, 0.8512, 0.2108], ["Al", 0.3409, 0.0642, 0.5417], ["Si", 0.0652, 0.8658, 0.2654], ["O", 0.0463, 0.1136, 0.5212], ["O", 0.9001, 0.3566, 0.8559], ["O", 0.6473, 0.5571, 0.2879], ["O", 0.8565, 0.8997, 0.472], ["O", 0.6228, 0.8134, 0.4303], ["O", 0.5962, 0.7198, 0.7658], ["Al", 0.7224, 0.0721, 0.7342], ["O", 0.8644, 0.1812, 0.478], ["Al", 0.8415, 0.2431, 0.6228], ["O", 0.1275, 0.949, 0.7944], ["Si", 0.9033, 0.8099, 0.6499], ["Al", 0.824, 0.7691, 0.5205], ["O", 0.1432, 0.0355, 0.2759], ["O", 0.9547, 0.1803, 0.6133], ["O", 0.1302, 0.754, 0.4068], ["O", 0.818, 0.1746, 0.6851], ["Al", 0.8147, 0.1956, 0.4159], ["O", 0.3894, 0.906, 0.4288], ["O", 0.0954, 0.3924, 0.5326], ["O", 0.2433, 0.0459, 0.4857], ["O", 0.9099, 0.7944, 0.2764], ["O", 0.0611, 0.6653, 0.7426], ["O", 0.6441, 0.1313, 0.8715], ["O", 0.9349, 0.8315, 0.8633], ["Al", 0.5376, 0.4245, 0.3208], ["O", 0.546, 0.3862, 0.4912], ["Al", 0.8779, 0.5344, 0.5943], ["O", 0.8031, 0.7387, 0.3724], ["O", 0.2478, 0.6118, 0.5986], ["Si", 0.3869, 0.7353, 0.6162], ["Al", 0.7539, 0.9877, 0.4624], ["O", 0.4434, 0.3187, 0.8776], ["Al", 0.4612, 0.6879, 0.4502], ["O", 0.2051, 0.3562, 0.775], ["Si", 0.751, 0.2671, 0.8362], ["O", 0.3561, 0.1942, 0.7098], ["Al", 0.0812, 0.824, 0.7436], ["Al", 0.7477, 0.7629, 0.4261], ["Al", 0.2601, 0.2375, 0.8634], ["O", 0.0836, 0.1892, 0.6996], ["O", 0.115, 0.287, 0.434], ["O", 0.2165, 0.3643, 0.8703], ["O", 0.4544, 0.2208, 0.5678], ["O", 0.8939, 0.6882, 0.6164], ["Al", 0.5897, 0.7911, 0.5583], ["O", 0.4736, 0.1595, 0.4305], ["Al", 0.0308, 0.1341, 0.3917], ["O", 0.0959, 0.5475, 0.3447], ["O", 0.7473, 0.7434, 0.6729], ["Al", 0.0087, 0.5309, 0.8514], ["O", 0.7199, 0.7503, 0.5712], ["O", 0.921, 0.3657, 0.2726], ["Al", 0.0403, 0.1041, 0.5868], ["O", 0.1931, 0.8892, 0.8816], ["O", 0.9354, 0.4204, 0.6145], ["Al", 0.7575, 0.7997, 0.7362], ["O", 0.3038, 0.6565, 0.4225], ["O", 0.6474, 0.0679, 0.4349], ["O", 0.3997, 0.5738, 0.8197], ["Al", 0.3019, 0.0756, 0.7675], ["O", 0.5204, 0.4261, 0.7716], ["O", 0.6717, 0.345, 0.8248], ["O", 0.9191, 0.6076, 0.8336], ["O", 0.8428, 0.3247, 0.3795], ["O", 0.5342, 0.4941, 0.5666], ["Al", 0.1552, 0.591, 0.7474], ["Al", 0.0606, 0.6831, 0.3501], ["Al", 0.5372, 0.5437, 0.5016], ["Al", 0.0336, 0.2564, 0.4951], ["O", 0.0233, 0.6112, 0.5565], ["Al", 0.0574, 0.9873, 0.4836], ["O", 0.3368, 0.2683, 0.4151], ["Al", 0.2711, 0.0892, 0.4192], ["Al", 0.8005, 0.6633, 0.3166], ["O", 0.1074, 0.1909, 0.3343], ["O", 0.5738, 0.4783, 0.6643], ["O", 0.1332, 0.0809, 0.8801], ["O", 0.7081, 0.6473, 0.4779], ["Si", 0.2364, 0.4537, 0.8227], ["O", 0.4324, 0.5178, 0.445], ["Al", 0.9188, 0.4296, 0.3303], ["O", 0.5071, 0.6916, 0.619], ["O", 0.2933, 0.0339, 0.3599], ["O", 0.894, 0.576, 0.3308], ["O", 0.2202, 0.752, 0.4974], ["O", 0.0137, 0.8671, 0.6931], ["Si", 0.8456, 0.695, 0.8298], ["O", 0.3946, 0.0406, 0.2767], ["Al", 0.2321, 0.3397, 0.3074], ["Al", 0.3247, 0.9107, 0.3201], ["O", 0.9999, 0.8295, 0.5184], ["O", 0.3304, 0.7152, 0.7516], ["H", 0.1143, 0.3987, 0.2518], ["H", 0.0552, 0.7696, 0.1923], ["H", 0.8474, 0.2862, 0.2583], ["H", 0.0949, 0.0743, 0.2959], ["H", 0.4991, 0.3725, 0.9049], ["H", 0.1878, 0.6198, 0.9102], ["H", 0.1636, 0.7935, 0.888], ["H", 0.6037, 0.1393, 0.902]]}, "definitions": "The barrier for holes is the channel's valence edge less the insulator's, and that for electrons is the insulator's conduction edge less the channel's. By our own rule, the glass's valence edge passes over one filled level for every 20 anions, which in oxides usually puts it 0.2 to 0.7 eV under the highest, and with nitrogen can put it further. Its conduction edge passes over up to as many empty levels that are spread over fewer than ten atoms.", "run_times": ["r²SCAN and HSE06 on the channel in our DFT code, 2 runs (3 to 12 atoms): 24 to 45 s each on 16 vCPUs (AMD EPYC, Intel Xeon).", "melt, quench and vibrations of the glass with PET-MAD, 6 runs (117 atoms): 1,820 to 1,961 s each on 4 vCPUs (AMD EPYC).", "r²SCAN relaxation of the glass in our DFT code, 6 runs (117 atoms): 81 to 266 s each on 16 vCPUs (AMD EPYC).", "levels of the glass in our DFT code, once with HSE06 and twice with dielectric-dependent PBE0, 6 runs (117 atoms): 115 to 319 s each on 16 vCPUs (AMD EPYC).", "melt and quench of the film with PET-MAD, 16 runs (155 atoms): 1,679 to 3,395 s each on 4 vCPUs (AMD EPYC, Intel Xeon).", "relaxation of the sheet on the film with PET-MAD and D3, 16 runs (191 atoms): 512 to 1,064 s each on 4 vCPUs (AMD EPYC).", "r²SCAN+rVV10 relaxation of the stack in our DFT code, 16 runs (191 atoms): 76 to 175 s each on 16 vCPUs (AMD EPYC, Intel Xeon)."]}